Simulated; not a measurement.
{"formula": "Sc4SiCSb", "space_group": "Cmcm", "property": "relaxed structure and formation energy", "method": {"name": "r²SCAN", "program": "dft", "known_error": "On alloys and other crystals with few anions or none in our tests, it missed measured formation enthalpies by 0.05 eV per atom and volumes by 1.5% on average. Its competing phases and elements may have used any of our builds. Put on one zero, their energies agreed within 0.13 meV per atom in nine of ten, but about one magnetic run in fifty ended in another state."}, "notes": ["A learned potential took the relaxation's first steps, and DFT finished it. No distortion of lower symmetry was looked for, except any that an order of spins or orbitals brings, so the crystal may be unstable against one.", "The values with spin–orbit coupling rest on a further run, with no atom moved. All the others leave it out.", "The hull is built from a list of measured and predicted phases of these elements, in the same method. Most of those were relaxed by a learned potential and then loosely by DFT, which in a few left the potential's cell as it was.", "In our tests the cohesive energies of 22 transition metals missed by 0.4 eV per atom on average, and a compound carries its elements' errors in proportion.", "The states at the Fermi level are averaged over about 0.1 eV.", "A label such as Sc1 counts that element's sites, in the structure's order.", "Our list of phases has no other structure of this formula, so none was compared."], "structure": {"cell": {"a": 6.2, "b": 14.437, "c": 6.211}, "sites": [["Sc", "4c", 0, 0.0864, 0.25], ["Sc", "4c", 0, 0.4037, 0.25], ["Sc", "8d", 0.25, 0.25, 0], ["Si", "4c", 0, 0.8874, 0.25], ["C", "4c", 0, 0.2467, 0.25], ["Sb", "4c", 0, 0.6038, 0.25]], "relaxed_in": "r²SCAN", "before_relaxation": {"source": "a calculated one from the Alexandria database", "space_group": "Cmcm", "cell": {"a": 6.214, "b": 14.47, "c": 6.221}, "sites": [["Sc", "4c", 0, 0.0862, 0.25], ["Sc", "4c", 0, 0.4035, 0.25], ["Sc", "8d", 0.25, 0.25, 0], ["Si", "4c", 0, 0.887, 0.25], ["C", "4c", 0, 0.2462, 0.25], ["Sb", "4c", 0, 0.6036, 0.25]]}}, "values": {"formation_energy_eV_per_atom": -0.873, "energy_above_hull_meV_per_atom": 27, "cohesive_energy_eV_per_atom": 5.29, "band_gap_eV": 0.0, "states_at_fermi_level_per_eV_per_atom": 0.69, "unenhanced_sommerfeld_coefficient_mJ_per_K2_per_mol_of_atoms": 1.62, "density_g_per_cm3": 4.08, "volume_Å3_per_atom": 19.85, "magnetic_order": "none", "formation_energy_with_spin_orbit_eV_per_atom": -0.873, "band_gap_with_spin_orbit_eV": 0.0, "states_at_fermi_level_with_spin_orbit_per_eV_per_atom": 0.69, "dimensions_of_bonding": 3, "is_polar": false, "nearest_neighbours_Å": {"Sc–C": 2.19, "Sc–Si": 2.87, "Sc–Sb": 2.89}, "neighbours": {"Sc1": "1 C at 2.31 Å, 3 Si (1 at 2.87 and 2 at 3.13 Å), 2 Sb at 3.11 Å and 4 Sc at 3.22 Å", "Sc2": "1 C at 2.27 Å, 3 Sb (1 at 2.89 and 2 at 3.11 Å), 2 Si at 3.11 Å and 4 Sc at 3.12 Å", "Sc3": "2 C at 2.19 Å (180° apart), 2 Si at 2.96 Å, 2 Sb at 3.04 Å and 8 Sc at 3.10 to 3.22 Å", "Si": "9 Sc at 2.87 to 3.13 Å", "C": "6 Sc (4 at 2.19, 1 at 2.27 and 1 at 2.31 Å) [CSc₆ octahedron]", "Sb": "9 Sc (1 at 2.89, 4 at 3.04 and 4 at 3.11 Å)"}, "lowest_mixture_of_other_formulas": [{"formula": "Sc4CSb2", "space_group": "I4/mmm", "share_of_atoms": 0.5, "formation_energy_eV_per_atom": -0.993, "structure_is_from": "OQMD"}, {"formula": "Sc3SiC", "space_group": "Pm-3m", "share_of_atoms": 0.357, "formation_energy_eV_per_atom": -0.78, "structure_is_by_analogy": true}, {"formula": "ScSi", "space_group": "Cmcm", "share_of_atoms": 0.143, "formation_energy_eV_per_atom": -0.87, "structure_is_from": "the Materials Project"}], "energy_above_that_mixture_meV_per_atom": 27}, "notes_on_the_results": {"notes": ["The formation energy is relative to hcp Sc (ferromagnetic in r²SCAN, unlike the real metal; the moments lower that metal by about 40 meV per Sc atom), diamond Si, graphite and rhombohedral Sb.", "No lower state came from starting with parallel or opposed spins."]}, "run_times": {"relaxation_and_ground_state": ["The learned potential PET-MAD, first guess at the structure, which DFT may not use (14 atoms): 13 s on 4 vCPUs (AMD EPYC).", "r²SCAN single point, 8 runs (14 atoms): from 11 s (120 k-points, light settings) to 33 s (36 k-points, spin-polarised) on 4 vCPUs (AMD EPYC), summing to 3.5 min.", "r²SCAN single point, 3 runs: from 16 s (14 atoms, 320 k-points) to 20 s (28 atoms, 60 k-points, spin-polarised, light settings) on 16 vCPUs (AMD EPYC), summing to 53 s.", "r²SCAN relaxation (14 atoms, 144 k-points, 5 steps): 14 s on 16 vCPUs (AMD EPYC).", "r²SCAN single point with band energies (14 atoms, 160 k-points, bands at 166 k-points): 17 s on 16 vCPUs (AMD EPYC).", "r²SCAN single point with density of states (14 atoms, 72 k-points, 576-point k-mesh for the density of states): 12 s on 16 vCPUs (AMD EPYC).", "r²SCAN+SOC single point with density of states (14 atoms, 72 k-points, 576-point k-mesh for the density of states): 41 s on 16 vCPUs (AMD EPYC).", "Together these used 51 vCPU-minutes."]}}